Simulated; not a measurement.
{"formula": "Ba2PtH6", "space_group": "Cmce", "property": "refractive index and optical absorption", "method": {"name": "r²SCAN by independent particles, moved to HSE06's gap, without excitons, local fields, phonons or spin–orbit coupling", "program": "dft", "known_error": "In our tests on 54 crystals with direct gaps over 1.2 eV, it missed the refractive index measured below the gap by 3% on average, while Abbe numbers were about a quarter too high, and absorption near the edge was often only half the measured."}, "notes": ["If p, d or f levels of Pt form a band edge, spin–orbit coupling mixes them, which can shrink the spread between polarisations.", "The onsets share the error of HSE06's gap. In our tests on nine compounds of Pd, Pt or Ir without moments, none an oxide, fluoride or chloride, HSE06 missed the measured gap by 0.3 eV on average, either way.", "Coordinates of k are in the reciprocal axes of the conventional cell.", "The remaining notes are on the crystal's structure and ground state.", "The gap in r²SCAN is typically 20 to 30% too narrow, by our tests."], "caution": "Some of these results are doubtful; see the notes after them.", "values": {"refractive_index_at_long_wavelengths": 2.32, "electronic_permittivity": 5.37, "refractive_index_at_589_nm": 2.59, "refractive_index_at_589_nm_by_polarisation": {"along a": 2.23, "along b": 2.76, "along c": 2.76}, "birefringence_at_long_wavelengths": 0.27, "birefringence_at_589_nm": 0.531, "abbe_number": null, "onset_of_direct_absorption_at_1_per_μm_eV": 2.73, "onset_above_band_gap_eV": 0.03, "onset_of_direct_absorption_at_10_per_μm_eV": 2.8, "direct_absorption_at_589_nm_per_μm": 0, "efficiency_of_an_ideal_solar_cell_0.5_μm_thick_by_direct_absorption_percent": 8.2}, "structure": {"cell": {"a": 14.505, "b": 5.991, "c": 5.992}, "sites": [["Ba", "8d", 0.3584, 0, 0], ["Pt", "4a", 0, 0, 0], ["H", "8d", 0.114, 0, 0], ["H", "8e", 0.25, 0.2502, 0.25], ["H", "8f", 0, 0.1965, 0.1965]], "relaxed_in": "r²SCAN", "starting_structure": "a calculated one from the Materials Project"}, "ground_state": {"method": "r²SCAN", "program": "dft", "energy_above_hull_meV_per_atom": 0, "magnetic_order": "none"}, "notes_on_the_results": {"notes": ["Every transition is moved up by 0.59 eV, which makes the least direct gap 2.73 eV, as in HSE06. The band gap in HSE06 is 2.69 eV, and without phonons nothing is absorbed between the two.", "The transition across r²SCAN's least direct gap, at a point near k = (1, 0, 0.45), is allowed: its Kane energy 2|p|²/m is 1.95 eV, as a mean over polarisations (0.00 along a, 0.00 along b and 5.9 along c). Another strong transition lies only 0.12 eV higher, and isn't counted.", "Some polarisation reaches 1 per μm at 2.73 eV, and at 3.56 eV all of them do, a spread of 0.83 eV. By axis, it is first reached at 3.56 eV along a, 2.73 eV along b and 2.73 eV along c.", "Up to 10 eV, the mean ε₂, smoothed, has peaks of 11 at 3.1 eV, 4.5 at 6.6 eV and 4.6 at 8.9 eV.", "The mean index rises by 0.4147 from 656 to 486 nm, for an Abbe number of 3.8, which doesn't count, since the crystal absorbs at or near those wavelengths.", "Sunlight (AM1.5G) offers 4.1 mA/cm² above the band gap of 2.69 eV, of which a film 500 nm thick on a mirror, with no reflection at its front, absorbs 3.7. With only the radiative loss of a perfect absorber with that gap, a film's efficiency would be 8.2%.", "Spin–orbit coupling, which is left out, narrows the least direct gap by 0.10 eV, and may move the onsets by as much."]}, "run_times": {"this_property": ["HSE06 single point with band energies (18 atoms, 36 k-points, bands at 8 k-points): 16 s on 16 vCPUs (AMD EPYC).", "r²SCAN single point with independent-particle optics, 2 runs (18 atoms, 72 k-points): 19 s (1 k-point for the optics, 57 empty bands) and 6.1 min (86 empty bands) on 4 vCPUs (AMD EPYC).", "Together these used 30 vCPU-minutes."]}}